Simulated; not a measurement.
{"defect": "a dangling bond on Ga, backed by three N", "passivant": "O", "place": "0.6 Å into the GaN from interface 1, the Ga face, (0001), of GaN under Si₃N₄", "stack": "Si₃N₄ on the polar faces of GaN", "series": ["one dangling bond's passivants (at H159, a dangling bond on Ga, backed by three N) in a stack of Si₃N₄ on the polar faces of GaN, by the passivant", "O on the dangling bonds in a stack of Si₃N₄ on the polar faces of GaN", "O, at the dangling bond that H159 leaves in a stack of Si₃N₄ on the polar faces of Al₀.₂₅Ga₀.₇₅N, and in stacks of the same bonding, by the channel's share of Al"], "model": "The clean cell has 292 atoms and is 11.5 × 11.5 Å in the plane. It repeats 12 Å of GaN and 11 Å of amorphous Si₃N₄, with no vacuum. In the plane the GaN has r²SCAN's lattice constant (a = 3.184 Å). The film is one small network of about 3.0 g/cm³, which stands in for the glass. 10% of its atoms are H, which its band edges and permittivity leave out. Interface 1 has 13 Ga–N bonds to the film. Interface 2 has seven N–Si bonds to the film, with three threefold N atoms left unbonded to it. Both faces' bonding was chosen by counting electrons, to fill every bond and to offset the crystal's polarisation. In r²SCAN the highest filled level, which lies mostly on N in the film, is 0.4 eV over the channel's valence edge. The cell has one twofold N atom, five fourfold N atoms and one fivefold Si atom. The cell is one of 48 networks that were annealed by switching bonds under a model of springs, with 21 H atoms on chosen sorts of site. The learned potential PET-MAD relaxed the lowest, and r²SCAN chose among eight for a low energy, a clean gap, a small field in the channel and a usual density. The cell was aged until 47 anneals and pushes with PET-MAD proposed nothing that r²SCAN put 0.01 eV lower. r²SCAN then relaxed its atoms and its period. A real interface has many local structures, and this is only one.", "method": "Plane-wave PAW DFT in our DFT code, with waves that fade out about a cutoff of 510 eV and end at 561, the one k-point (¼, ¼, ¼) and 0.01 eV of Gaussian smearing. The meta-GGA r²SCAN and the screened hybrid HSE06 each relaxed all the atoms, at a fixed lattice. The learned potential PET-MAD, which knows no charge, relaxed 12 starts of the bare defect and 86 with the passivant, and proposed their forms. Rough neutral single points, and then the relaxed states' orbitals, suggested which charges could be stable with the Fermi level between about 0.0 and 4.8 eV on HSE06's scale below. No charge past ±4 was tried, nor past ±2 in a cell that differs from the clean one only by an O atom or an added H. r²SCAN relaxed the likeliest forms, and any that were built by rule, with the charge +1, 0 or −1 when bare and +1, 0 or −1 with the passivant. In each charge that the passivated one held, it also relaxed any new form among the lowest two that another learned potential found from those forms and 32 or more distortions. For the passivated defect that search had two rounds, whose starts and forms are counted together, repeats included. The second had more and other distortions, and handed up to twice as many forms to r²SCAN. HSE06 relaxed the lowest of them, and further starts. Each charge's lowest state was then solved again with a free spin and a search for lower electronic states. A charge counts only if it stays at the defect, and its periodic images are removed by this study's own solution of Komsa and Pasquarello's model for layered dielectrics. The single points are only of the charges that HSE06 holds. So small a cell can't show a shallow level. A layer's band edges are calculated apart, in the same functional on a k-mesh, and lined up by the potential at its inner atoms. They are the bulk material's, and lack a thin layer's confinement, though a monolayer's are those of the lone sheet. A crystal's have r²SCAN's shift from spin–orbit coupling, which nothing else has, and a glass's lie in the tails of its bands. No energy has vibrations or temperature.", "known_errors": "Against 10 measured activation energies of H₂'s reaction with dangling bonds and of the H's loss, with zero-point terms, HSE06 was 0.35 eV off on average (16% of their size). That missed our marks, but beat predicting no change between like cases. The others' mean misses were: HISS 0.36 eV (17%), r²SCAN 0.39 eV (18%). At the Si and Ge of a channel, its barriers counted from H₂ in the gas were on average 0.33 eV too low (21%), and its energies to free an H atom 0.48 eV too high (18%). Some of the measured barriers count from H₂ dissolved in the oxide, which could move that first error by 0.1 eV (6%) either way. Those are all in Si, SiGe, SiC or SiO₂, and no other material's, passivant's or step's energy was checked. r²SCAN's anharmonic X–H stretches were on average 2.6% from 12 measured ones, some of them on free surfaces. That failed our check, as it did no better between like cases than predicting no change. Against 10 measured levels of dangling bonds at Si and SiC under SiO₂, HSE06 was 0.58 eV off on average (28% of the gap). That failed our check, as it did no better between like cases than predicting no change. On Si its +1/0 levels were on average 0.31 eV too low (28%), and its 0/−1 levels 0.13 eV too high (12%). On SiC those of a C adatom over a second-layer C, which may not be the measured centre, were 2.01 eV too high (62%). On the hollow site, which was tried afterwards, its +1/0 level was 0.43 eV too low (13%), and its 0/−1 level 0.92 eV too high (28%). Against 46 measured levels of main-group defects in bulk crystals, placed in the middle of such stacks' channels, HSE06 gave a value for 43, and was 0.13 eV off on average (7% of the gap). That missed our marks, but beat predicting no change between like cases. Against 24 measured levels of transition metals placed likewise, HSE06 was 0.18 eV off on average (13% of the gap). That passed our check. Against 9 measured levels in insulators, which are less surely assigned, HSE06 gave a value for 7, and was 0.54 eV off on average (8% of the insulator's calculated gap), mostly too low. That missed our marks, but beat predicting no change between like cases. Against 36 measured valence offsets at insulators, HSE06 was 0.73 eV off on average (36% of their size), mostly too low. That missed our marks, but beat predicting no change between like cases. HSE06's isotropic hyperfine couplings were a median of 22% from 9 measured ones. That missed our marks, but beat predicting no change between like cases. This stack's HSE06 barrier for holes from amorphous Si₃N₄ into GaN, at its (0001) face, is 0.10 eV (23%) over the median of 4 laboratories' measurements, which span 1.6 eV. This stack's HSE06 barrier for holes from GaN into amorphous Si₃N₄, at its (000-1) face, is 0.51 eV (11% of the latter layer's calculated gap) under the median of 2 laboratories' measurements. At the nitride's K centre (a dangling bond on Si with three N behind it), HSE06 had the neutral's spin on that Si, as measured, at 6 of 6 sites, and the measured negative U at 2 of 6 sites (with no value at 1). The mean of its two levels was 1.22 eV too low (27% of the gap). This is no independent check. A 4×4 k-mesh moved r²SCAN's formation energies of seven defects by up to 0.03 eV (about 1%) in a stack on Si that is 12 Å wide, and a Si vacancy's by 0.18 eV (about 5%) in one of 11 Å. The search for forms had one round unless the method says two, and it can miss a lower one, above all in a glass. After one round, a harder search put some charge over 0.1 eV lower in r²SCAN in 18 of 70 random defects, by 0.55 eV on average (19% of those formation energies) and up to 1.3. After two, a third round did so in 8 of 50 others, by 0.47 eV on average (23% of those formation energies) and up to 1.0. A state with fewer than two unpaired electrons had our DFT code's light search for lower electronic states, and its standard one lowered none of 180 such states. In 139 defects, VASP's r²SCAN levels on the same structures differed by 0.02 eV on average (0.8% of the first layer's HSE06 gap). In 73 cases drawn at random, a wider search from another seed found a passivated form over 0.1 eV lower in r²SCAN for 21, by up to 3.44 eV (74% of its binding energy). In 69 cases, VASP's r²SCAN binding energy on the same structures differed by 0.03 eV on average (0.5%).", "notes": ["The stack was built round an H atom at this site, so a larger passivant may have less room than one that was there as the insulator grew.", "In each charge the search preferred forms in which the passivant stays as a cap on that atom. One with other bonds can be lower.", "In HSE06 the passivant isn't only a cap, as it also bonds to other atoms: in charge +1 and 0, Si229; in charge −1, Si194. Such a charge's energies aren't those of one bond.", "In HSE06 the valence band of amorphous Si₃N₄ reaches into the gap of GaN, to 0.53 eV, so a level or a Fermi level under that lies in that band.", "With the passivant: In HSE06's charge +1, 0 and −1 one of the stack's own H atoms has left its bond (N155–H156), which makes another defect. Its energy and levels include that reaction.", "With the passivant: The defect may have further levels in its own layer's wider gap, since a charge whose orbital lies in the bands of GaN can't be kept on it here.", "With the passivant: A level within about 1 eV of an edge of amorphous Si₃N₄ may be that of a carrier which the glass traps by itself, beside the defect."], "conventions": "Edges, levels and orbitals count from each functional's own valence edge of GaN, where that layer comes nearest to the bare defect. A built-in field makes that edge vary with depth, which moves any energy that changes the charge. A binding energy is what it takes to remove the passivant, and a reaction energy is negative where passivation gives energy off. An energy at an edge or at mid-gap has the Fermi level there in GaN, and each defect in its lowest held charge. Atoms keep their numbers in the clean stack, added ones follow those, and z runs across the layers. Each near atom is at its periodic image nearest the defect, so a bond may cross the cell's edge. An IAO charge is an atom's charge in our DFT code's intrinsic atomic orbitals.", "band_edges_eV": {"HSE06": {"GaN": {"valence": 0.0, "conduction": 3.21}, "amorphous Si₃N₄": {"valence": 0.53, "conduction": 4.98}}, "HISS": {"GaN": {"valence": 0.0}, "amorphous Si₃N₄": {"valence": 0.43, "conduction": 5.71}}, "TASK": {"GaN": {"valence": 0.0, "conduction": 3.11}, "amorphous Si₃N₄": {"valence": 0.61, "conduction": 5.12}}, "r²SCAN": {"GaN": {"valence": 0.0, "conduction": 2.36}, "amorphous Si₃N₄": {"valence": 0.59, "conduction": 4.15}}, "G₀W₀ from HSE06, in the bulk crystal, on HSE06's scale, with no like correction to the defect's levels": {"known_error": "G₀W₀'s edges aren't shown to be better than the hybrids'. It has no vertex terms or vibrations, its gap of Si is 1.41 eV, or 26% over the 1.12 measured at room temperature, and a start from r²SCAN made seven crystals' gaps 6 to 15% narrower.", "GaN": {"valence": -0.8, "conduction": 3.11}}}, "binding_energy_eV": {"against a free O atom": {"with both in charge +1": {"HSE06": 4.35, "HISS": 4.32}, "with both in charge 0": {"HSE06": 5.4, "HISS": 5.43, "r²SCAN": 5.93}, "with both in charge −1": {"HSE06": 8.03, "HISS": 8.31, "r²SCAN": 8.25}, "at the valence edge": {"HSE06": 4.35, "HISS": 4.32}, "at mid-gap": {"HSE06": 5.58, "HISS": 5.7, "r²SCAN": 6.25}, "at the conduction edge": {"HSE06": 8.03, "HISS": 8.31, "r²SCAN": 8.12}}}, "reaction_energy_at_mid-gap_eV": {"exchanging atoms with O₂ molecules": {"HSE06": -2.86, "HISS": -3.17, "r²SCAN": -3.42}, "from H₂O, giving off H₂": {"HSE06": -0.24, "HISS": -0.41, "r²SCAN": -0.94}}, "effect on the gap of GaN": {"bare, it has a deep level in the gap; with the passivant, it has a deep level in the gap": ["HSE06", "HISS", "TASK", "r²SCAN"]}, "lowest_held_charges_as_the_Fermi_level_rises_through_that_gap": {"bare": {"HSE06": ["+1", "0", "−1"], "HISS": ["+1", "0", "−1"], "TASK": ["+1", "0", "−1"], "r²SCAN": ["+1", "0"]}, "passivated": {"HSE06": ["+1", "−1"], "HISS": ["+1", "−1"], "TASK": ["+1", "−1"]}}, "charge_transition_levels_eV": {"bare": {"+1/0": {"HSE06": 2.56, "HISS": 3.01, "TASK": 2.06, "r²SCAN": 1.88}, "0/−1": {"HSE06": 3.11, "HISS": 3.66, "TASK": 2.82, "r²SCAN": 2.49}}, "passivated": {"+1/0, which are never the lowest together in HSE06": {"HSE06": 1.51, "HISS": 1.9, "TASK": 0.51}, "+1/−1": {"HSE06": 0.99, "HISS": 1.34, "TASK": 0.31}, "0/−1, which are never the lowest together in HSE06": {"HSE06": 0.48, "HISS": 0.78, "TASK": 0.11, "r²SCAN": 0.17}}}, "agreement_of_the_functionals": {"spread_of_the_binding_energy_at_mid-gap": "0.67 eV, or 12% of HSE06's binding energy", "all_give_the_reaction_with_the_elements_one_sign": true}, "bare_at_mid-gap_in_HSE06": [{"charge": "+1", "net_spin_moment_mu_B": 0, "atoms": [{"atom": "Ga136", "bonds_angstrom": {"N121": 1.879, "N129": 1.882, "N122": 1.885}, "bond_angles_degrees": [118.2, 118.5, 119.7], "iao_charge": 0.92, "iao_charge_in_the_clean_stack": 0.68}], "largest_move_of_a_host_atom_angstrom": {"within 5 Å": 0.4, "beyond": 0.06}, "localised_orbitals": [{"eV": 3.47, "spin": "both", "filling": 0.0, "share_on_the_near_atoms": 0.51, "largest_shares": {"Ga136": 0.16, "N121": 0.06, "H186": 0.06, "N129": 0.05}}], "included_correction_for_periodic_images_eV": 0.11}], "passivated_in_HSE06": [{"charge": "+1", "net_spin_moment_mu_B": 0, "atoms": [{"atom": "O293", "bonds_angstrom": {"Si229": 1.613, "Ga136": 1.964}, "bond_angles_degrees": [143.8], "iao_charge": -0.88}, {"atom": "Ga136", "bonds_angstrom": {"N121": 1.912, "N129": 1.926, "O293": 1.964, "N122": 1.967}, "bond_angles_degrees": [91.3, 107.5, 109.2, 112.1, 115.2, 121.3], "iao_charge": 0.93, "iao_charge_in_the_clean_stack": 0.68}, {"atom": "N155", "bonds_angstrom": {"Si215": 1.73, "Si231": 1.8, "Ga150": 2.046}, "bond_angles_degrees": [85.4, 124.5, 130.7], "iao_charge": -1.03, "iao_charge_in_the_clean_stack": -0.91}, {"atom": "H156", "bonds_angstrom": {"N242": 1.036}, "iao_charge": 0.33, "iao_charge_in_the_clean_stack": 0.32}, {"atom": "Si194", "bonds_angstrom": {"N280": 1.693, "N277": 1.739, "N242": 1.854, "N185": 2.04}, "bond_angles_degrees": [81.4, 93.0, 101.2, 108.7, 127.8, 136.1], "iao_charge": 1.43, "iao_charge_in_the_clean_stack": 1.47}, {"atom": "N291", "bonds_angstrom": {"N285": 1.47, "Si203": 1.729, "Si229": 1.761}, "bond_angles_degrees": [106.6, 109.1, 137.2], "iao_charge": -0.69, "iao_charge_in_the_clean_stack": -1.12}, {"atom": "Si229", "bonds_angstrom": {"O293": 1.613, "N240": 1.643, "N291": 1.761, "N242": 1.812}, "bond_angles_degrees": [82.4, 100.1, 112.0, 113.7, 119.7, 123.1], "iao_charge": 1.54, "iao_charge_in_the_clean_stack": 1.46}, {"atom": "N285", "bonds_angstrom": {"N291": 1.47, "Si197": 1.713, "Si205": 1.715}, "bond_angles_degrees": [102.4, 125.1, 131.9], "iao_charge": -0.76, "iao_charge_in_the_clean_stack": -1.15}], "new_bonds_angstrom": {"Ga136–O293": 1.96, "H156–N242": 1.04, "N185–Si194": 2.04, "Si229–O293": 1.61, "N285–N291": 1.47}, "broken_bonds_angstrom": {"N155–H156": 1.9, "Si194–N291": 2.29, "Si229–N285": 2.64}, "largest_move_of_a_host_atom_angstrom": {"within 5 Å": 0.95, "beyond": 0.28}, "included_correction_for_periodic_images_eV": 0.05}, {"charge": "0", "net_spin_moment_mu_B": 1, "atoms": [{"atom": "O293", "bonds_angstrom": {"Si229": 1.61, "Ga136": 1.916}, "bond_angles_degrees": [148.0], "iao_charge": -0.88}, {"atom": "Ga136", "bonds_angstrom": {"O293": 1.916, "N121": 1.918, "N129": 1.921, "N122": 1.98}, "bond_angles_degrees": [91.7, 99.1, 108.4, 110.8, 117.0, 129.7], "iao_charge": 0.93, "iao_charge_in_the_clean_stack": 0.68}, {"atom": "N291", "bonds_angstrom": {"Si229": 1.727, "Si203": 1.739, "Si194": 1.828}, "bond_angles_degrees": [92.2, 131.9, 134.7], "iao_charge": -0.9, "iao_charge_in_the_clean_stack": -1.12}, {"atom": "N285", "bonds_angstrom": {"Si205": 1.636, "Si197": 1.648}, "bond_angles_degrees": [129.1], "iao_charge": -1.01, "iao_charge_in_the_clean_stack": -1.15}, {"atom": "N155", "bonds_angstrom": {"Si215": 1.722, "Si231": 1.787, "Ga150": 2.016}, "bond_angles_degrees": [86.6, 127.5, 129.8], "iao_charge": -1.03, "iao_charge_in_the_clean_stack": -0.91}, {"atom": "H156", "bonds_angstrom": {"N242": 1.019}, "iao_charge": 0.33, "iao_charge_in_the_clean_stack": 0.32}, {"atom": "Si229", "bonds_angstrom": {"O293": 1.61, "N240": 1.652, "N291": 1.727, "N242": 1.822}, "bond_angles_degrees": [83.5, 102.9, 106.1, 117.7, 118.8, 122.2], "iao_charge": 1.54, "iao_charge_in_the_clean_stack": 1.46}], "new_bonds_angstrom": {"Ga136–O293": 1.92, "H156–N242": 1.02, "Si229–O293": 1.61}, "broken_bonds_angstrom": {"N155–H156": 2.25, "Si229–N285": 3.05}, "largest_move_of_a_host_atom_angstrom": {"within 5 Å": 1.11, "beyond": 0.19}, "hirshfeld_spins": {"N291": 0.39, "N285": 0.36, "N265": 0.06}, "hyperfine_couplings_MHz": [{"atom": "N285", "isotope": "N-14", "isotropic": 60.3, "principal_values": [39.4, 40.3, 101.2]}, {"atom": "N291", "isotope": "N-14", "isotropic": 24.2, "principal_values": [-0.4, 0.1, 72.9]}, {"atom": "Si197", "isotope": "Si-29", "isotropic": 20.2, "principal_values": [17.9, 20.4, 22.4]}, {"atom": "N265", "isotope": "N-14", "isotropic": 9.3, "principal_values": [5.7, 5.7, 16.6]}], "localised_orbitals": [{"eV": 1.73, "spin": "down", "filling": 0.0, "share_on_the_near_atoms": 0.45, "largest_shares": {"N291": 0.36, "N285": 0.33, "N265": 0.06}}], "included_correction_for_periodic_images_eV": 0.0}, {"charge": "−1", "net_spin_moment_mu_B": 0, "atoms": [{"atom": "O293", "bonds_angstrom": {"Si194": 1.602, "Ga136": 1.836}, "bond_angles_degrees": [162.0], "iao_charge": -0.89}, {"atom": "Ga136", "bonds_angstrom": {"O293": 1.836, "N129": 1.929, "N121": 1.934, "N122": 1.968}, "bond_angles_degrees": [94.3, 102.1, 111.0, 111.5, 116.0, 121.2], "iao_charge": 0.92, "iao_charge_in_the_clean_stack": 0.68}, {"atom": "N155", "bonds_angstrom": {"Si215": 1.718, "Si231": 1.798, "Ga150": 1.98}, "bond_angles_degrees": [86.4, 129.3, 129.7], "iao_charge": -1.04, "iao_charge_in_the_clean_stack": -0.91}, {"atom": "H156", "bonds_angstrom": {"N242": 1.015}, "iao_charge": 0.33, "iao_charge_in_the_clean_stack": 0.32}, {"atom": "Si194", "bonds_angstrom": {"O293": 1.602, "N291": 1.725, "N280": 1.731, "N242": 1.83}, "bond_angles_degrees": [87.1, 99.2, 103.5, 109.0, 109.9, 142.2], "iao_charge": 1.55, "iao_charge_in_the_clean_stack": 1.47}, {"atom": "N277", "bonds_angstrom": {"Si197": 1.635, "Si226": 1.659}, "bond_angles_degrees": [131.0], "iao_charge": -1.18, "iao_charge_in_the_clean_stack": -1.11}], "new_bonds_angstrom": {"Ga136–O293": 1.84, "H156–N242": 1.02, "Si194–O293": 1.6}, "broken_bonds_angstrom": {"N155–H156": 2.37, "Si194–N277": 3.42}, "largest_move_of_a_host_atom_angstrom": {"within 5 Å": 1.26, "beyond": 0.55}, "included_correction_for_periodic_images_eV": 0.05, "near_atoms_angstrom": {"O293": [-0.37, 0.02, 0.87], "Ga136": [-0.02, 0.51, -0.87], "N121": [1.37, -0.74, -1.37], "N129": [-1.8, 0.09, -1.49], "H186": [0.06, 1.79, 1.63], "Si194": [-0.28, -0.12, 2.46], "N122": [0.47, 2.36, -1.33], "Ga142": [1.01, -2.53, -0.6], "Ga150": [-2.29, -1.58, -0.59], "N291": [1.4, -0.41, 2.74], "N185": [0.24, 2.15, 2.57], "N155": [-2.92, -1.12, 1.23], "N242": [-0.57, -1.86, 2.95], "Si229": [1.19, -2.09, 2.67], "N240": [1.7, -2.9, 1.34], "N280": [-1.68, 0.61, 3.18], "Si231": [-3.0, 0.49, 2.03], "Ga106": [1.36, -0.72, -3.34], "H156": [-1.34, -2.33, 2.5], "Ga114": [-1.77, 0.07, -3.41], "N91": [0.03, 0.58, -4.0], "Si215": [-4.43, -1.45, 1.98], "Si197": [-0.23, -2.13, 4.74], "N277": [-0.29, -0.88, 5.8], "Si226": [-1.44, -0.47, 6.92]}}], "higher_forms_with_the_passivant": {"charge −1": {"r²SCAN": [{"eV_higher": 0.05, "net_spin_moment_mu_B": 0, "new_bonds_angstrom": {"Ga136–O293": 1.92, "H156–N242": 1.02, "N185–Si194": 1.78, "H186–O293": 1.01, "Si194–O293": 1.72}, "broken_bonds_angstrom": {"N155–H156": 2.1, "N185–H186": 2.69, "Si194–N277": 3.43}}, {"eV_higher": 0.38, "net_spin_moment_mu_B": 0, "new_bonds_angstrom": {"Ga136–O293": 1.92, "H156–N242": 1.02, "Si229–O293": 1.63}, "broken_bonds_angstrom": {"N155–H156": 2.41, "Si229–N285": 3.07}}, {"eV_higher": 0.61, "net_spin_moment_mu_B": 0, "new_bonds_angstrom": {"Ga136–O293": 1.93, "Si229–O293": 1.66}, "broken_bonds_angstrom": {"Si229–N285": 2.98}}, {"eV_higher": 1.83, "net_spin_moment_mu_B": 0, "new_bonds_angstrom": {"Ga136–O293": 1.9, "Ga142–O293": 2.09, "Ga150–O293": 2.07}}, {"eV_higher": 1.93, "net_spin_moment_mu_B": 0, "new_bonds_angstrom": {"Ga136–O293": 1.84, "H156–O293": 0.97}, "broken_bonds_angstrom": {"N155–H156": 1.94}}]}}, "run_times": ["r²SCAN relaxation in our DFT code, 5 runs (291 to 292 atoms): 60 to 221 s each on 16 vCPUs (AMD EPYC).", "search of the defect's forms with the learned potential PET-MAD, 3 runs (291 to 292 atoms): 193 to 626 s each on 16 vCPUs (AMD EPYC, Intel Xeon).", "r²SCAN single point with a search for lower states in our DFT code, 4 runs (291 to 292 atoms): 119 to 293 s each on 16 vCPUs (AMD EPYC).", "r²SCAN rough single points on the proposed forms in our DFT code, 6 runs (291 to 292 atoms): 39 to 210 s each on 16 vCPUs (AMD EPYC, AMD EPYC 9755, Intel Xeon 6975P-C).", "HSE06 relaxation in our DFT code (292 atoms): 520 s on 16 vCPUs (AMD EPYC).", "HSE06 single point with a search for lower states in our DFT code (292 atoms): 599 s on 32 vCPUs (AMD EPYC).", "HSE06 relaxation in our DFT code, 3 runs (291 atoms): 17 to 29 s each on one H200.", "HSE06 single point with a search for lower states in our DFT code, 3 runs (291 atoms): 39 to 56 s each on one H200.", "HISS single point with a search for lower states in our DFT code, 3 runs (291 atoms): 54 to 72 s each on one H200.", "HISS single point with a search for lower states in our DFT code (292 atoms): 620 s on 32 vCPUs (AMD EPYC).", "TASK single point with a search for lower states in our DFT code, 4 runs (291 to 292 atoms): 135 to 216 s each on 16 vCPUs (AMD EPYC).", "r²SCAN relaxation in our DFT code, 14 runs (292 atoms): 12 to 36 s each on one H100.", "relaxations with a learned potential, and not DFT, 3 runs (292 atoms): 8 to 17 s each on one shared H100.", "r²SCAN single point with a search for lower states in our DFT code, 2 runs (292 atoms): 12 to 18 s each on one H100.", "HSE06 relaxation in our DFT code, 5 runs (292 atoms): 18 to 42 s each on one H100.", "HSE06 single point with a search for lower states in our DFT code, 3 runs (292 atoms): 39 to 45 s each on one H100.", "HISS single point with a search for lower states in our DFT code, 3 runs (292 atoms): 53 to 60 s each on one H100.", "TASK single point with a search for lower states in our DFT code, 3 runs (292 atoms): 13 to 17 s each on one H100."]}